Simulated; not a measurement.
{"formula": "Zr4ZnP", "space_group": "P4/mcc", "property": "relaxed structure and formation energy", "method": {"name": "r²SCAN", "program": "dft", "known_error": "On alloys and other crystals with few anions or none in our tests, it missed measured formation enthalpies by 0.05 eV per atom and volumes by 1.5% on average. Its competing phases and elements may have used any of our builds. Put on one zero, their energies agreed within 0.13 meV per atom in nine of ten, but about one magnetic run in fifty ended in another state."}, "notes": ["A learned potential took the relaxation's first steps, and DFT finished it. No distortion of lower symmetry was looked for, except any that an order of spins or orbitals brings, so the crystal may be unstable against one.", "The hull is built from a list of measured and predicted phases of these elements, in the same method. Most of those were relaxed by a learned potential and then loosely by DFT, which in a few left the potential's cell as it was.", "In our tests the cohesive energies of 22 transition metals missed by 0.4 eV per atom on average, and a compound carries its elements' errors in proportion.", "The states at the Fermi level are averaged over about 0.1 eV.", "The formation energy is relative to ω-Zr (lower in r²SCAN than its usual form), hcp Zn and black P (measured enthalpies usually start from red P or else from white P, which lies higher).", "Our list of phases has no other structure of this formula, so none was compared."], "values": {"formation_energy_eV_per_atom": -0.684, "energy_above_hull_meV_per_atom": 53, "cohesive_energy_eV_per_atom": 5.29, "band_gap_eV": 0.0, "states_at_fermi_level_per_eV_per_atom": 0.76, "unenhanced_sommerfeld_coefficient_mJ_per_K2_per_mol_of_atoms": 1.78, "density_g_per_cm3": 6.63, "volume_Å3_per_atom": 19.25, "magnetic_order": "none", "dimensions_of_bonding": 3, "is_polar": false, "nearest_neighbours_Å": {"P–P": 2.71, "Zn–Zn": 2.71, "Zr–P": 2.76}, "neighbours": {"Zr": "2 P at 2.76 Å, 2 Zn at 2.87 Å and 11 Zr (1 at 2.87 and 10 at 3.22 to 3.57 Å)", "Zn": "2 Zn at 2.71 Å and 8 Zr at 2.87 Å", "P": "2 P at 2.71 Å and 8 Zr at 2.76 Å"}, "lowest_mixture_of_other_formulas": [{"formula": "Zr3P", "space_group": "P4_2/n", "share_of_atoms": 0.667, "formation_energy_eV_per_atom": -0.944, "structure_is_from": "the Materials Project"}, {"formula": "ZrZn", "space_group": "Pm-3m", "share_of_atoms": 0.333, "formation_energy_eV_per_atom": -0.322, "structure_is_from": "the Materials Project"}], "energy_above_that_mixture_meV_per_atom": 53}, "structure": {"cell": {"a": 6.525, "c": 5.427}, "sites": [["Zr", "8m", 0.1626, 0.3514, 0], ["Zn", "2a", 0, 0, 0.25], ["P", "2c", 0.5, 0.5, 0.25]], "relaxed_in": "r²SCAN", "before_relaxation": {"source": "a calculated one from the Alexandria database", "space_group": "P4/mcc", "cell": {"a": 6.57, "c": 5.396}, "sites": [["Zr", "8m", 0.1637, 0.3521, 0], ["Zn", "2a", 0, 0, 0.25], ["P", "2c", 0.5, 0.5, 0.25]]}}, "notes_on_the_results": {"notes": ["No lower state came from starting with parallel or opposed spins."]}, "run_times": {"relaxation_and_ground_state": ["The learned potential PET-MAD, first guess at the structure, which DFT may not use (12 atoms): 8 s on 4 vCPUs (AMD EPYC).", "r²SCAN single point, 10 runs (12 atoms): from 12 s (144 k-points, light settings) to 32 s (144 k-points, spin-polarised, light settings) on 4 vCPUs (AMD EPYC), summing to 3.2 min.", "r²SCAN single point, 2 runs (24 atoms, 72 k-points, spin-polarised, light settings): 8 s each on 16 vCPUs (AMD EPYC).", "r²SCAN relaxation (12 atoms, 160 k-points, 6 steps): 8 s on 16 vCPUs (AMD EPYC).", "r²SCAN single point with band energies (12 atoms, 180 k-points, bands at 100 k-points): 11 s on 16 vCPUs (AMD EPYC).", "Together these used 23 vCPU-minutes."]}}